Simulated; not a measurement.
{"formula": "Ni3Mn2Sb(PO4)6", "space_group": "P1", "property": "Bader charges", "method": {"name": "r²SCAN+U (U = 2.4 eV on Ni and 1.7 eV on Mn), with Bader's analysis of the density", "program": "our DFT code", "known_error": "In our tests on over 100 crystals, our DFT code's and VASP's mean charges of an element differed by 0.01 e in the median, and by about 0.3 e at most, in perchlorates, where our DFT code's match a calculation with all the electrons."}, "notes": ["Sites are numbered by element in the order of the structure's list, and are given only where an element's atoms differ by 0.05 e or more.", "A Bader charge is not an oxidation state: in a salt it's usually smaller, and in an alloy it also counts how the atoms share the space.", "Our own script averages the atoms' charges, and gives any maximum of the density on a bond between two like atoms of a non-metal or metalloid to those atoms.", "Electrons between the atoms, as in an electride, count as an atom's unless the density has a maximum there.", "The values leave out spin–orbit coupling.", "The remaining notes are on the crystal's structure and ground state.", "r²SCAN+U can choose the wrong magnetic order, or give one to a crystal that really has none.", "With a U, an order of the d orbitals can distort a crystal far more than it really does."], "caution": "The crystal's structure or ground state is in some doubt; see the notes after the results.", "structure": {"cell": {"a": 8.251, "b": 8.289, "c": 8.542, "alpha": 118.11, "beta": 92.82, "gamma": 117.42}, "sites": [["Ni", "1a", 0, 0, 0], ["Ni", "1a", 0.2253, 0.5854, 0.8131], ["Ni", "1a", 0.4975, 0.9984, 0.5017], ["Mn", "1a", 0.3628, 0.2947, 0.6633], ["Mn", "1a", 0.8613, 0.2776, 0.1473], ["Sb", "1a", 0.7232, 0.5871, 0.3121], ["P", "1a", 0.1234, 0.8245, 0.6306], ["P", "1a", 0.301, 0.5062, 0.1193], ["P", "1a", 0.4155, 0.0763, 0.1929], ["P", "1a", 0.6014, 0.7716, 0.6908], ["P", "1a", 0.8149, 0.5044, 0.9065], ["P", "1a", 0.9075, 0.0952, 0.4123], ["O", "1a", 0.0501, 0.9469, 0.7639], ["O", "1a", 0.1014, 0.3193, 0.0927], ["O", "1a", 0.1106, 0.2518, 0.5659], ["O", "1a", 0.193, 0.7154, 0.684], ["O", "1a", 0.2576, 0.1029, 0.142], ["O", "1a", 0.2736, 0.9936, 0.5932], ["O", "1a", 0.308, 0.4567, 0.9248], ["O", "1a", 0.3214, 0.7161, 0.2568], ["O", "1a", 0.4115, 0.8796, 0.0515], ["O", "1a", 0.4312, 0.1281, 0.3946], ["O", "1a", 0.4545, 0.5884, 0.713], ["O", "1a", 0.4646, 0.4893, 0.1958], ["O", "1a", 0.5084, 0.8418, 0.6043], ["O", "1a", 0.6094, 0.3243, 0.7505], ["O", "1a", 0.6263, 0.2737, 0.2242], ["O", "1a", 0.6852, 0.6529, 0.5515], ["O", "1a", 0.754, 0.1203, 0.483], ["O", "1a", 0.7564, 0.9674, 0.883], ["O", "1a", 0.7952, 0.4619, 0.076], ["O", "1a", 0.8456, 0.7215, 0.9746], ["O", "1a", 0.8635, 0.8619, 0.3351], ["O", "1a", 0.9203, 0.1315, 0.2496], ["O", "1a", 0.9636, 0.629, 0.4242], ["O", "1a", 0.9698, 0.4689, 0.8521]], "relaxed_in": "r²SCAN+U (U = 2.4 eV on Ni and 1.7 eV on Mn)", "starting_structure": "a calculated one from the Alexandria database"}, "values": {"mean_charges_e": {"Ni": 1.51, "Mn": 1.9, "Sb": 3.22, "P": 3.89, "O": -1.45}, "charges_of_unlike_sites_e": {"Ni1": 1.49, "Ni2": 1.48, "Ni3": 1.55, "Mn1": 1.93, "Mn2": 1.87, "O1": -1.47, "O2": -1.4, "O3": -1.45, "O4": -1.49, "O5": -1.43, "O6": -1.39, "O7": -1.49, "O8": -1.47, "O9": -1.48, "O10": -1.37, "O11": -1.44, "O12": -1.47, "O13": -1.46, "O14": -1.42, "O15": -1.41, "O16": -1.46, "O17": -1.49, "O18": -1.49, "O19": -1.42, "O20": -1.49, "O21": -1.47, "O22": -1.44, "O23": -1.45, "O24": -1.49}, "mean_basin_volumes_Å3": {"Ni": 8.5, "Mn": 9.4, "Sb": 8.8, "P": 2.9, "O": 14.8}}, "ground_state": {"method": "r²SCAN+U", "program": "our DFT code", "energy_above_hull_meV_per_atom": 118, "magnetic_order": "ferromagnetic", "kind_of_order_is_decided_in_this_method": false}, "notes_on_the_results": {"notes": ["The remaining notes are on the crystal's structure and ground state.", "The crystal's relaxation began in space group R3 with 36 atoms in the primitive cell, and didn't keep that symmetry.", "The magnetic order is undecided, since the lowest states are too close to rank with confidence.", "The crystal comes out as a metal with its U, which suits insulators: a U favours moments, and an order of charges or orbitals that would open a gap can be missed."]}, "run_times": {"this_property": ["Our DFT code, r²SCAN+U single point with Bader charges (72 atoms, 108 k-points, spin-polarised): 29 min on 32 vCPUs (Intel Xeon)."]}}